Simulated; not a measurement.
{"formula": "Cd2ScSbO6", "space_group": "R3", "property": "refractive index and optical absorption", "method": {"name": "r²SCAN by independent particles, moved to HSE06's gap, without excitons, local fields, phonons or spin–orbit coupling", "program": "dft", "known_error": "In our tests on 54 crystals with direct gaps over 1.2 eV, it missed the refractive index measured below the gap by 3% on average, while Abbe numbers were about a quarter too high, and absorption near the edge was often only half the measured."}, "notes": ["If p, d or f levels of Sb form a band edge, spin–orbit coupling mixes them, which can brighten a weak or forbidden transition, though not one that parity forbids.", "The onsets share the error of HSE06's gap. In our tests on 31 oxides and halides of Zn, Cd, Ga, In, Ge, Sn or Sb, HSE06's gap was nearly always narrower than the measured one, by 0.55 eV on average.", "The remaining notes are on the crystal's structure and ground state.", "The gap in r²SCAN is typically 20 to 30% too narrow, by our tests."], "structure": {"cell": {"a": 5.494, "c": 13.991}, "sites": [["Cd", "3a", 0, 0, 0], ["Cd", "3a", 0, 0, 0.4973], ["Sc", "3a", 0, 0, 0.23], ["Sb", "3a", 0, 0, 0.7271], ["O", "9b", 0.0025, 0.3987, 0.4691], ["O", "9b", 0.0735, 0.7191, 0.3065]], "relaxed_in": "r²SCAN", "starting_structure": "a calculated one from the Alexandria database"}, "values": {"refractive_index_at_long_wavelengths": 2.01, "electronic_permittivity": 4.04, "refractive_index_at_589_nm": 2.05, "refractive_index_at_589_nm_by_polarisation": {"across c": 2.07, "along c": 2.02}, "birefringence_at_long_wavelengths": 0.041, "birefringence_at_589_nm": 0.043, "abbe_number": 33, "onset_of_direct_absorption_at_1_per_μm_eV": 4.33, "onset_above_band_gap_eV": 0.69, "onset_of_direct_absorption_at_10_per_μm_eV": 4.89, "direct_absorption_at_589_nm_per_μm": 0, "efficiency_of_an_ideal_solar_cell_0.5_μm_thick_by_direct_absorption_percent": 0.0}, "ground_state": {"method": "r²SCAN", "program": "dft", "energy_above_hull_meV_per_atom": 0, "magnetic_order": "none"}, "notes_on_the_results": {"notes": ["Every transition is moved up by 1.00 eV, which makes the least direct gap 3.64 eV, as in HSE06. That is also its band gap.", "The transition across r²SCAN's least direct gap, at Γ, is weak: its Kane energy 2|p|²/m is 0.05 eV, as a mean over polarisations (0.08 across c and 0.00 along c). That is summed over the 2 transitions within about 0.03 eV of the lowest. The first transition at that point whose mean Kane energy is 1 eV or more lies 0.68 eV higher.", "Direct absorption that is under 1 per μm, but can still matter in a thick piece, begins at the least direct gap of 3.64 eV.", "The polarisations' onsets lie close together: their spread, from where one reaches 1 per μm to where all do, is 0.06 eV.", "Up to 11 eV, the mean ε₂, smoothed by 0.1 eV, has peaks of 4.7 at 7.0 eV and 5.1 at 10.3 eV."]}, "run_times": {"this_property": ["HSE06 single point with band energies (10 atoms, 98 k-points, bands at 2 k-points): 21 s on 16 vCPUs (AMD EPYC).", "r²SCAN single point with independent-particle optics (10 atoms, 5×5×5 k-mesh, 85 bands, k·p interpolation between the k-points): 37 s on 4 vCPUs (Intel Xeon).", "r²SCAN single point with independent-particle optics (10 atoms, 5×5×5 k-mesh, 1 k-point for the optics, 21 empty bands): 12 s on 4 vCPUs (AMD EPYC).", "Together these used 8.9 vCPU-minutes."]}}